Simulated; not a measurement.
{"material": "amorphous Nb₇₈La₈Ta₈Si₆ oxide", "family": "optical oxide films and glasses", "design": {"base": "Nb", "second": "La", "second_percent": 8, "third": "Si", "third_percent": 6, "fourth": "Ta", "fourth_percent": 8}, "nominal_atomic_percent": {"La": 2.36, "Nb": 23.01, "O": 70.5, "Si": 1.77, "Ta": 2.36}, "method": "The learned potential PET-MAD-S 1.6 cooled 6 melts of about 101 atoms (starting temperature 3300 to 3700 K) at 73 to 81 K/ps, with its pressure corrected to DFT's, to 45% of their starting temperature, and then to 300 K in a few ps. r²SCAN+rVV10 then relaxed each glass's atoms and volume at 0 K. Springs kept the hot anions from pairing. So fast a quench leaves more disorder than a real glass has, and the composition may really crystallise or unmix. VASP then calculated the cells in r²SCAN+rVV10 at one k-point, without spin. A learned potential proposes how the ions follow a strain or a field, and directions in which it slides are pinned. That can leave one cell's modulus a fifth too high. The moduli are Voigt's averages, an upper bound. Neighbours are counted within 1.32 times the cation's usual distance to its three nearest anions, and their means are over the cations. The mean bond length averages each kind of bond's median. The formation energy is from the elements' crystals and molecules, with no correction. The electrons' responses are plain r²SCAN's. The spectrum is of independent electrons on a finer mesh, with the empty bands raised by HSE06's shift. Tauc's line is fitted where α is 30,000 to 200,000 per cm, and no gap is given where it ends well below the cells' lowest transitions. The index is at 633 nm, from ε∞ in a finite field, with that spectrum's dispersion.", "check_against_measurements": {"summary": "Against measurements on dense films and bulk glasses of oxides and oxynitrides, this method's mean error, and its root-mean-square error in a change, were: density 1% low and 5% (45 cases); Young's modulus 18% low and 21% (29 cases); index 1% high and 3% (34 cases); dielectric constant κ 3% low and 37% (76 cases); Tauc gap 13% low and 23% (31 cases, and 1 with no value). Over amorphous materials of all sorts, they were 1% high and 2% for 50 bond lengths, and 1% high and 13% for 53 coordination numbers. No formation energy or thermal conductivity was compared.", "properties": {"density": {"bar": "met", "least_change_taken_as_resolved": "12%"}, "Young's modulus": {"bar": "missed, with an error in a change of 21% (23% among films), against a bar of 11% and 64% for predicting no change", "least_change_taken_as_resolved": "26%"}, "refractive index": {"bar": "missed, with an error in a change of 4.1% among films, against a bar of 3.5% and 19% for predicting no change", "least_change_taken_as_resolved": "7%"}, "dielectric constant κ": {"bar": "missed, with an error in a change of 37% (45% among films), against a bar of 15% and 90% for predicting no change", "least_change_taken_as_resolved": "57%"}, "Tauc gap": {"bar": "missed, with an error in a change of 23%, against a bar of 9% and 39% for predicting no change", "least_change_taken_as_resolved": "26%"}, "mean bond length": {"bar": "missed, with an error in a change of 2.7% among films, against a bar of 2% and 22% for predicting no change", "least_change_taken_as_resolved": "4%"}, "mean coordination number": {"bar": "missed, with an error in a change of 13% (15% among films), against a bar of 10% and 69% for predicting no change", "least_change_taken_as_resolved": "17%"}}}, "density_g_per_cm3": {"mean": 4.56, "standard_error": 0.07, "cells": 6}, "youngs_modulus_gpa": {"mean": 66.078, "standard_error": 3.26, "cells": 6}, "refractive_index": {"mean": 2.109, "standard_error": 0.022, "cells": 4}, "static_dielectric_constant": {"mean": 20.403, "standard_error": 1.348, "cells": 4}, "tauc_gap_ev": {"mean": 4.219, "standard_error": 0.038, "cells": 4}, "mean_coordination": {"mean": 5.598, "standard_error": 0.029, "cells": 6}, "mean_bond_length_angstrom": {"mean": 2.0, "standard_error": 0.008, "cells": 6}, "formation_energy_ev_per_atom": {"mean": -2.934, "standard_error": 0.008, "cells": 6}, "neighbours": {"La": {"O": {"number": 7.5, "median_distance_angstrom": 2.5}}, "Nb": {"O": {"number": 5.529, "median_distance_angstrom": 1.955}}, "O": {"La": {"number": 0.245, "median_distance_angstrom": 2.5}, "Nb": {"number": 1.808, "median_distance_angstrom": 1.955}, "Si": {"number": 0.103, "median_distance_angstrom": 1.622}, "Ta": {"number": 0.185, "median_distance_angstrom": 1.981}}, "Si": {"O": {"number": 4.0, "median_distance_angstrom": 1.622}}, "Ta": {"O": {"number": 5.643, "median_distance_angstrom": 1.981}}}, "spectrum": {"note": "Near and below the gap it includes the defect states that so fast a quench leaves.", "photon_energy_ev": [3.2, 3.7, 4.2, 4.7, 5.2, 5.7, 6.2, 6.7, 7.2], "epsilon_2": [0.0, 0.0, 0.024, 0.769, 2.635, 4.41, 5.388, 5.659, 5.125]}, "notes_on_the_results": {"remarks": ["HSE06's highest filled and lowest empty levels at Γ, which may be a defect's, lie 4.12, 4.37, 4.28, 4.29 eV apart in the cells. It puts the six levels on each side of the gap 1.06 eV further apart, on average, than r²SCAN does.", "Tauc's line is fitted to the cells' mean r²SCAN spectrum of independent electrons, raised by that much, where α is 30,000 to 200,000 cm⁻¹. α first reaches 10,000 cm⁻¹ at 4.40 eV and 100,000 cm⁻¹ at 4.85 eV.", "The cells' own indices are 2.127, 2.128, 2.140, 2.041, and those cells' mean density is 4.635 g/cm³."]}, "run_times": ["melt and quench on the learned potential PET-MAD-S 1.6 (with VASP's single points, to correct its pressure), 6 runs (99 to 102 atoms): 3,973 to 7,757 s each on 4 vCPUs (AMD EPYC, Intel Xeon).", "r²SCAN+rVV10 relaxation in VASP, 6 runs (99 to 102 atoms): 760 to 2,046 s each on 16 vCPUs (AMD EPYC, Intel Xeon).", "r²SCAN response to a field in VASP, 4 runs (99 to 102 atoms): 2,176 to 4,340 s each on 16 vCPUs (AMD EPYC, Intel Xeon).", "r²SCAN response to a field in VASP (again, by damped steps, as the Born charges had missed their sum rule), 4 runs (99 to 102 atoms): 5,852 to 8,224 s each on 16 vCPUs (AMD EPYC).", "r²SCAN+rVV10 force constants in VASP, 4 runs (99 to 102 atoms): 646 to 1,356 s each on 16 vCPUs (AMD EPYC, Intel Xeon).", "r²SCAN+rVV10 elastic constants in VASP, 6 runs (99 to 102 atoms): 994 to 2,352 s each on 16 vCPUs (AMD EPYC, Intel Xeon).", "HSE06 levels in VASP, 4 runs (99 to 102 atoms): 285 to 461 s each on 16 vCPUs (AMD EPYC, Intel Xeon).", "r²SCAN optical spectrum in VASP, 4 runs (99 to 102 atoms): 852 to 1,741 s each on 16 vCPUs (AMD EPYC, Intel Xeon)."]}